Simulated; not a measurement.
{"formula": "Ca14Si19", "space_group": "R-3c", "property": "Bader charges", "method": {"name": "r²SCAN, with Bader's analysis of the density", "program": "our DFT code", "known_error": "In our tests on over 100 crystals, our DFT code's and VASP's mean charges of an element differed by 0.01 e in the median, and by about 0.3 e at most, in perchlorates, where our DFT code's match a calculation with all the electrons."}, "notes": ["Sites are numbered by element in the order of the structure's list, and are given only where an element's atoms differ by 0.05 e or more.", "A Bader charge is not an oxidation state: in a salt it's usually smaller, and in an alloy it also counts how the atoms share the space.", "Our own script averages the atoms' charges, and gives any maximum of the density on a bond between two like atoms of a non-metal or metalloid to those atoms.", "Electrons between the atoms, as in an electride, count as an atom's unless the density has a maximum there."], "values": {"mean_charges_e": {"Ca": 1.36, "Si": -1.0}, "charges_of_unlike_sites_e": {"Si1": -0.85, "Si2": -0.89, "Si3": -1.12, "Si4": -0.91, "Si5": -1.12}, "mean_basin_volumes_Å3": {"Ca": 14.6, "Si": 28.2}}, "structure": {"cell": {"a": 8.647, "c": 68.459}, "sites": [["Ca", "6b", 0, 0, 0], ["Ca", "12c", 0, 0, 0.0548], ["Ca", "12c", 0, 0, 0.1099], ["Ca", "18e", 0.2498, 0, 0.25], ["Ca", "36f", 0.0044, 0.2445, 0.187], ["Si", "12c", 0, 0, 0.1528], ["Si", "12c", 0, 0, 0.219], ["Si", "18e", 0.5854, 0, 0.25], ["Si", "36f", 0.0104, 0.2801, 0.7199], ["Si", "36f", 0.0235, 0.4288, 0.809]], "relaxed_in": "r²SCAN", "starting_structure": "a calculated one from the Materials Project"}, "ground_state": {"method": "r²SCAN", "program": "our DFT code", "energy_above_hull_meV_per_atom": 3, "magnetic_order": "none"}, "run_times": {"this_property": ["Our DFT code, r²SCAN single point with Bader charges (66 atoms, 100 k-points): 76 s on 16 vCPUs (AMD EPYC)."]}}